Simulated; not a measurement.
{"formula": "TiIrPdZn", "space_group": "I-4m2", "property": "Mössbauer parameters", "of": {"nucleus": "193Ir"}, "method": {"name": "r²SCAN", "program": "dft", "known_error": "These runs use's own PAW data, which differ from the ground state's."}, "notes": ["Spin–orbit coupling is left out, which can move the gradients at and beside Ir. In our tests it moved some heavy elements' by next to nothing, and Bi's in Bi₂Se₃ by over half."], "structure": {"cell": {"a": 4.063, "c": 6.936}, "sites": [["Ti", "2a", 0, 0, 0], ["Ir", "2c", 0, 0.5, 0.25], ["Pd", "2d", 0, 0.5, 0.75], ["Zn", "2b", 0, 0, 0.5]], "relaxed_in": "r²SCAN", "starting_structure": "a calculated one from the Alexandria database"}, "values": {"sites": {"Ir": {"isomer_shift_mm_per_s": 0.54, "quadrupole_splitting_mm_per_s": 0.96, "Vzz_1e21_V_per_m2": 6.26, "asymmetry": 0, "Vzz_axis": "along c"}}}, "ground_state": {"method": "r²SCAN", "program": "dft", "energy_above_hull_meV_per_atom": 61, "magnetic_order": "none"}, "notes_on_the_results": {"notes": ["The parameters are for atoms at rest. Velocities are for the γ ray of 73 keV. The splitting has the sign of eQVzz, for the ground level's tabulated quadrupole moment Q of +751 mb (Stone, IAEA, INDC(NDS)-0833, 2021).", "By Löwdin's projections in the DFT code, Ir's d orbitals hold 8.23 electrons, and dxy + dx²−y² − (dxz + dyz)/2 − dz² is −0.01, with z along the axis of Vzz. These counts move charge from anions to cations, so they compare only between sites with like neighbours, and to about 0.03 electron. A positive imbalance makes Vzz more positive, but uneven p orbitals, which aren't counted, often outweigh it.", "The isomer shift is against Ir metal, from the density at the nucleus by a straight line that is fitted to the measured shifts of 7 sites. So few sites make the known error itself unsure, and five of them are complex ions, which we calculated in salts of our own choice."]}, "run_times": {"this_property": ["r²SCAN single point with electric field gradients (4 atoms, 18,000 k-points): 81 s on 4 vCPUs (Intel Xeon).", "r²SCAN single point with electric field gradients on a coarser k-mesh as a check (4 atoms, 6,912 k-points): 73 s on 4 vCPUs (Intel Xeon).", "r²SCAN single point (4 atoms, 3,888 k-points): 37 s on 4 vCPUs (AMD EPYC).", "Together these used 13 vCPU-minutes."]}}